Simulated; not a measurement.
{"formula": "Dy2W3O12", "space_group": "C2/c", "property": "electronic permittivity and Born charges", "method": {"name": "HSE06 perturbation theory, with the ions held, on the structure from r²SCAN", "program": "our DFT code", "known_error": "In our tests of HSE06 on 19 crystals without moments, the electronic permittivity was typically 2% from the measured one, and at worst 35% too low, but no tested crystal had 4f in the core."}, "notes": ["The indices and the reflectance, at normal incidence, hold well below the gap and above the vibrations, and the polarisability is by Clausius and Mossotti's relation. A single permittivity is a mean over directions, and the single index and the reflectance follow from the mean electronic permittivity. The principal indices are listed lowest first, and the birefringence is their spread.", "Tensors have x along a and y in the plane of a and b, and a Born tensor is that of the atom at its site's listed position, with a row for each direction of the field. An element's sites are numbered in the structure's order.", "The structure's stability wasn't tested in HSE06.", "The values leave out spin–orbit coupling.", "The remaining notes are on the crystal's structure and ground state.", "Dy is calculated as trivalent, with its 4f electrons held in the core, so their moment and levels are left out. Its PAW file is pslibrary's, regenerated with an added f projector that was set by agreement with VASP.", "The gap in r²SCAN is usually too narrow, but the 4f levels that are left out, above all Pr's and Tb's, can really lie inside a wide gap, and make the real one narrower still.", "The ground state's values with spin–orbit coupling are our DFT code's without it, plus the changes that VASP finds in r²SCAN, since our DFT code can't add it with our PAW files that hold 4f electrons in the core."], "structure": {"cell": {"a": 7.581, "b": 11.285, "c": 11.287, "beta": 109.21}, "sites": [["Dy", "8f", 0.1658, 0.1232, 0.0922], ["W", "4e", 0, 0.8684, 0.25], ["W", "8f", 0.1467, 0.3913, 0.5534], ["O", "8f", 0.0527, 0.2817, 0.441], ["O", "8f", 0.0613, 0.4625, 0.9217], ["O", "8f", 0.1339, 0.048, 0.458], ["O", "8f", 0.1296, 0.2086, 0.8931], ["O", "8f", 0.1692, 0.0404, 0.7203], ["O", "8f", 0.2239, 0.3172, 0.7017]], "relaxed_in": "r²SCAN", "starting_structure": "a calculated one from the Materials Project"}, "values": {"electronic_permittivity": 3.71, "refractive_index": 1.93, "principal_refractive_indices": [1.906, 1.928, 1.946], "birefringence": 0.04, "reflectance_below_the_gap": 0.1, "electronic_polarisability_Å3_per_formula_unit": 25.8, "electronic_permittivity_tensor": [[3.74, 0, 0.07], [0, 3.72, 0], [0.07, 0, 3.68]], "born_charges_e": [{"site": "Dy", "mean": 4.46, "tensor": [[4.55, 0.2, -0.26], [-0.08, 4.21, -0.29], [0.22, -0.06, 4.62]]}, {"site": "W1", "mean": 4.89, "tensor": [[4.42, 0, 0.58], [0, 5.12, 0], [-0.24, 0, 5.12]]}, {"site": "W2", "mean": 5.2, "tensor": [[5.56, -0.11, 0.43], [-0.17, 5.17, -0.32], [0.16, -0.72, 4.86]]}, {"site": "O1", "mean": -1.73, "tensor": [[-1.13, -0.29, -0.36], [-0.5, -2.53, -1.18], [-0.34, -1.09, -1.53]]}, {"site": "O2", "mean": -2.08, "tensor": [[-3.09, -0.66, 0.09], [-0.73, -1.96, -0.62], [-0.09, -0.82, -1.19]]}, {"site": "O3", "mean": -2.27, "tensor": [[-3.75, -0.7, 0.06], [-0.61, -1.88, 0.22], [0.07, 0.1, -1.2]]}, {"site": "O4", "mean": -2.14, "tensor": [[-1.28, -0.44, -0.46], [-0.47, -2.05, -0.8], [-0.4, -0.78, -3.1]]}, {"site": "O5", "mean": -1.78, "tensor": [[-2.01, 1.21, 0.29], [1.1, -2.03, -0.4], [0.38, -0.36, -1.3]]}, {"site": "O6", "mean": -2.09, "tensor": [[-1.06, -0.35, -0.08], [-0.19, -1.49, 0.92], [0.11, 0.77, -3.72]]}]}, "ground_state": {"method": "r²SCAN", "program": "our DFT code", "energy_above_hull_meV_per_atom": 0, "magnetic_order_without_4f_moments": "none"}, "run_times": {"this_property": ["Our DFT code, HSE06 single point (34 atoms, 9 k-points): 53 s on 16 vCPUs (AMD EPYC).", "Our DFT code, HSE06 DFPT permittivity and Born charges with their ground state (34 atoms, 9 k-points): 8.9 min on 16 vCPUs (AMD EPYC).", "Together these used 2.6 vCPU-hours."]}}